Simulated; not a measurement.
{"formula": "CuMnI4", "space_group": "I-4", "property": "plasma frequency and Fermi velocity", "method": {"name": "r²SCAN+U+rVV10 (U = 1.7 eV on Mn)", "program": "The DFT code and BoltzTraP2 26.3.1", "known_error": "In our tests on 28 metals, its plasma frequencies missed the measured ones by 13% in the median and were mostly too high, most of all in the magnets Fe and FeSn, at 1.7 and 2.6 times the measured."}, "notes": ["BoltzTraP2 interpolated the bands from 146 irreducible k-points. The sums over the Fermi surface are at 300 K, without spin–orbit coupling. The plasma frequency is Drude's, unscreened. All electrons are taken to have one mean free path λ, which isn't calculated. Correlations that make electrons heavier are left out.", "These figures depend on the U, and this method can leave a real Mott insulator metallic.", "These are the figures of the magnetic order that is given, and can change much with that order.", "The remaining notes are on the crystal's structure and ground state.", "r²SCAN binds monovalent Cu in halides too weakly against divalent Cu and the metal, by 0.3 to 0.5 eV for each Cu atom in our tests against measurement. So it makes the real CuCl, CuBr and CuI unstable, and halides with less Cu too stable.", "r²SCAN+U+rVV10 can choose the wrong magnetic order, or give one to a crystal that really has none."], "caution": "The crystal's structure or ground state is in some doubt; see the notes after the results.", "values": {"plasma_frequency_eV": 1.51, "rms_fermi_velocity_1e5_m_per_s": 2.08, "resistivity_times_mean_free_path_1e-16_ohm_m2": 53.8, "lowest_plasma_frequency_eV": 1.39, "highest_plasma_frequency_eV": 1.73, "resistivity_times_mean_free_path_along_best_axis_1e-16_ohm_m2": 44.4, "resistivity_times_mean_free_path_along_worst_axis_1e-16_ohm_m2": 60.2, "spin_polarisation_of_current_percent": 100}, "structure": {"cell": {"a": 6.115, "c": 11.273}, "sites": [["Cu", "2a", 0, 0, 0], ["Mn", "2c", 0, 0.5, 0.25], ["I", "8g", 0.2639, 0.2385, 0.1213]], "relaxed_in": "r²SCAN+U+rVV10 (U = 1.7 eV on Mn)", "starting_structure": "a calculated one from the Alexandria database"}, "ground_state": {"method": "r²SCAN+U+rVV10", "program": "dft", "energy_above_hull_meV_per_atom": 75, "magnetic_order": "ferrimagnetic"}, "notes_on_the_results": {"notes": ["The plasma frequency is 1.39 eV in the ab plane and 1.73 along c, with a root mean square of 1.51.", "The resistivity times λ is 60.2 × 10⁻¹⁶ Ω m² in the ab plane and 44.4 along c, with a harmonic mean of 53.8.", "The mean plasma frequency is 1.51 eV for the majority spin and 0.00 eV for the minority spin, which add in squares. In these sums the two spins have 0.71 and 0.00 states per eV and atom. With one relaxation time, the current's spin polarisation is 100%, in favour of the majority spin.", "The remaining notes are on the crystal's structure and ground state.", "The Mn ions lie on a symmetry axis and, by a rough count from the net moment, may have their d level partly filled. Uniform strains that split it led to no clearly lower state, but no run started from a Jahn–Teller distortion that alternates from ion to ion. So r²SCAN+U+rVV10 could have missed a gap that needs such a distortion, or an order of the orbitals or charges.", "The crystal comes out as a metal with its U, which suits insulators: a U favours moments, and an order of charges or orbitals that would open a gap can be missed."]}, "run_times": {"this_property": ["r²SCAN+U+rVV10 single point with band energies, 3 runs (6 atoms, 432 k-points, spin-polarised): from 29 s (bands at 67 k-points) to 61 s (bands at 320 k-points) on 16 vCPUs (Intel Xeon), summing to 2.4 min.", "BoltzTraP2, band interpolation and Boltzmann transport, 2 runs (6 atoms, 8 bands): 3 s (67 irreducible k-points) and 4 s (146 irreducible k-points) on 4 vCPUs (AMD EPYC).", "Together these used 38 vCPU-minutes."]}}